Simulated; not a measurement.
{"formula": "Ca8Pt2Cu", "space_group": "Cm", "property": "orbital make-up of the electronic states", "method": {"name": "r²SCAN, with Löwdin's projections of the states", "program": "our DFT code", "known_error": "In our tests on 61 crystals, our DFT code and VASP agreed within 0.05 eV on a centre and 1 point on a share nine times in ten, but another choice of orbitals often changes a share by 10 to 60% of itself, and typically moves a centre by 0.1 eV, or by 0.3 for an early metal's d and 0.7 for a metal's p."}, "notes": ["Our DFT code projects the states on free atoms' orbitals, made orthogonal by Löwdin's method, and our own script averages over energy, so counts and shares are approximate.", "A shell's centre is the mean energy of the middle 80% of its filled states, over all its element's atoms, and its marks are the means around their 10% and 90% points. Its count includes its share of the bonds, so a formally empty shell has one too.", "Energies are from the Fermi level, and states are counted down to −12 eV. A shell may have gaps between its marks, so its centre is a mean and needn't be a level. Weight in a distant band can pull a mark far out, and the centre too.", "Densities of states are of both spins, and are converged to about 5%, except beside narrow peaks and in dips. Those at the Fermi level are averaged over about 0.1 eV, so beside a steep edge they take in its tail.", "The empty d shell of Ca is projected on for the shares, and not for the counts.", "The d shell of Ca is wide enough to take in part of the neighbours' states, so its weight at the Fermi level can be too high.", "These states are calculated without spin–orbit coupling, which would split Pt 5d."], "caution": "Some of these results are doubtful; see the notes after them.", "structure": {"cell": {"a": 8.881, "b": 12.984, "c": 6.047, "beta": 105.56}, "sites": [["Ca", "2a", 0, 0, 0], ["Ca", "2a", 0.2608, 0, 0.6002], ["Ca", "4b", 0.1264, 0.2724, 0.7948], ["Ca", "4b", 0.3303, 0.3663, 0.3819], ["Ca", "4b", 0.4272, 0.1345, 0.1955], ["Pt", "4b", 0.1316, 0.1861, 0.3017], ["Cu", "2a", 0.6304, 0, 0.9644]], "relaxed_in": "r²SCAN", "starting_structure": "a calculated one from the Alexandria database"}, "values": {"filled_shells": {"Pt 5d": {"electrons_per_atom": 9.5, "centre_eV": -3.17, "lower_mark_eV": -3.4, "upper_mark_eV": -2.9}, "Cu 3d": {"electrons_per_atom": 9.9, "centre_eV": -2.77, "lower_mark_eV": -2.9, "upper_mark_eV": -2.7}}, "states_at_the_fermi_level_per_eV_per_atom": 0.7, "mean_states_per_eV_per_atom_in_ranges_from_the_fermi_level": {"−1.5 to 0 eV": 0.47, "−0.3 to 0 eV": 0.5, "0 to 0.3 eV": 0.73, "0 to 1.5 eV": 0.98}, "shares_at_the_fermi_level_percent": {"Ca 3d": 57, "Pt 5d": 2, "Cu 3d": 1, "the rest": 40}, "states_at_the_fermi_level_per_eV_per_atom_of_its_element": {"Ca 3d": 0.54, "Pt 5d": 0.096, "Cu 3d": 0.049}}, "ground_state": {"method": "r²SCAN", "program": "our DFT code", "energy_above_hull_meV_per_atom": 86, "magnetic_order": "none"}, "notes_on_the_results": {"notes": ["Within 1.5 eV of the Fermi level the density of states, per eV and atom and averaged over about 0.1 eV, is highest (1.53) at +1.45 eV. Within 1.5 eV of the Fermi level it is lowest (0.34) at −1.05 eV.", "The rest of the states lies in shells that aren't named, such as most elements' outer s, or in no orbital, as between the atoms. At the Fermi level it is so large that the named shells are a poor description. Most metals' empty p shells aren't projected on, so their neighbours' counts and shares take in part of that weight."]}, "run_times": {"this_property": ["Our DFT code, r²SCAN single point with density of states, 2 runs (11 atoms, 150 k-points, 891-point k-mesh for the density of states): 2.0 to 2.1 min each on 16 vCPUs (Intel Xeon).", "Of these, the runs added for the analysis of the shells (methods run: r²SCAN) used 34 vCPU-minutes.", "Of these, the runs added for the analysis of the Fermi level (methods run: r²SCAN) used 32 vCPU-minutes.", "A calculation may also rest on runs that weren't added for it."]}}